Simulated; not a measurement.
{"formula": "FeRu2Ir9", "space_group": "P4/mmm", "property": "Mössbauer parameters", "of": {"nucleus": "99Ru"}, "method": {"name": "r²SCAN", "program": "dft", "known_error": "In our tests its isomer shifts missed 11 measured ones by 0.06 mm/s on average, of a range of 1.9."}, "notes": ["The parameters are for atoms at rest. Velocities are for the γ ray of 89.4 keV. The coupling is eQVzz, for the excited level's tabulated quadrupole moment Q of +231 mb (Stone, IAEA, INDC(NDS)-0833, 2021).", "The hyperfine field rests on the calculated magnetic order, leaves out its orbital and dipolar parts, which can be as large, and isn't given as a value. In our tests on two oxides, with parallel spins, it was 0.9 and 2.9 times the measured one.", "The isomer shift is against Ru metal, from the density at the nucleus by a straight line that is fitted to the measured shifts of 11 sites. Four of those are complex ions, which we calculated in salts of our own choice. We haven't compared this nucleus's calculated couplings with measured ones.", "Spin–orbit coupling is left out, which can move the gradients at and beside Ir. In our tests it moved some heavy elements' by next to nothing, and Bi's in Bi₂Se₃ by over half.", "The gradients are those of the magnetic state, whose order, uneven filling of the orbitals or slight distortion can give a site a gradient or an asymmetry that the structure's symmetry forbids.", "The remaining notes are on the crystal's structure and ground state.", "r²SCAN puts the magnetic metals Cr, Fe and Co too low in energy beside many of their compounds, so one that has been made can seem unstable, most of all where that element is among its competing phases.", "r²SCAN can give a metal moments that are too large, or that the real one lacks, and can choose the wrong order."], "caution": "Some of these results are doubtful; see the notes after them.", "structure": {"cell": {"a": 3.818, "c": 11.484}, "sites": [["Fe", "1a", 0, 0, 0], ["Ru", "2g", 0, 0, 0.3305], ["Ir", "1c", 0.5, 0.5, 0], ["Ir", "2e", 0, 0.5, 0.5], ["Ir", "2h", 0.5, 0.5, 0.3341], ["Ir", "4i", 0, 0.5, 0.1673]], "relaxed_in": "r²SCAN", "starting_structure": "a calculated one from the Alexandria database"}, "values": {"sites": {"Ru": {"isomer_shift_mm_per_s": -0.18, "quadrupole_coupling_mm_per_s": -0.05, "contact_hyperfine_field_T": null}}}, "ground_state": {"method": "r²SCAN", "program": "dft", "energy_above_hull_meV_per_atom": 1, "magnetic_order": "antiferromagnetic"}, "notes_on_the_results": {"notes": ["At Ru, a coarser mesh of k-points changes the quadrupole coupling by 0.02 mm/s.", "So its gradient, in 10²¹ V/m², isn't given as a value: Vzz = −0.65 along c and η = 0.15.", "At Ru the calculation gives a contact hyperfine field of size 2.8 T.", "By Löwdin's projections, Ru's d orbitals hold 7.21 electrons, and dxy + dx²−y² − (dxz + dyz)/2 − dz² is −0.01, with z along the axis of Vzz. These counts move charge from anions to cations, so they compare only between sites with like neighbours, and to about 0.03 electron. A positive imbalance makes Vzz more positive, but uneven p orbitals, which aren't counted, often outweigh it."]}, "run_times": {"this_property": ["r²SCAN single point with electric field gradients, 2 runs (24 atoms, spin-polarised): 63 s (270 k-points) and 81 s (528 k-points) on 16 vCPUs (AMD EPYC).", "r²SCAN single point (24 atoms, 270 k-points, spin-polarised): 85 s on 16 vCPUs (Intel Xeon).", "Together these used 61 vCPU-minutes."]}}